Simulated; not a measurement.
{"formula": "ZrAt2Br", "space_group": "Cmcm", "property": "band gap", "method": {"name": "HSE06, without phonons or spin–orbit coupling, but for the values that name the coupling", "program": "dft", "known_error": "In our tests HSE06 closed several narrow gaps, of up to 0.3 eV, and an optical one of 0.75 eV. A zero can also be false where the real crystal has a lower symmetry."}, "notes": ["The calculation keeps the crystal's symmetry, so it could miss a gap that needs orbitals or charges to order, or atoms to pair.", "The remaining notes are on the crystal's structure and ground state.", "Nearly all the compounds of At from which the hull is built are copies of like elements' compounds, so a missing competing phase is likelier than usual.", "Spin–orbit coupling, left out unless a result names it, is strong in At. In our r²SCAN tests it raised four astatides' formation energies by 0.2 eV per At atom, lowered KAtF₄'s by as much, and narrowed the astatides' gaps by up to 0.9 eV."], "values": {"band_gap_eV": 0.0, "band_gap_with_spin_orbit_eV": 0.0}, "structure": {"cell": {"a": 13.436, "b": 6.953, "c": 6.455}, "sites": [["Zr", "4a", 0, 0, 0], ["At", "8g", 0.1608, 0.1917, 0.25], ["Br", "4c", 0, 0.6894, 0.25]], "relaxed_in": "r²SCAN+rVV10", "starting_structure": "a guess, made by putting other elements into another crystal's structure, with its cell estimated from like compounds, by learned potentials and a fit to DFT's volumes"}, "ground_state": {"method": "r²SCAN+rVV10", "program": "dft", "energy_above_hull_meV_per_atom": 7, "band_gap_eV": 0.0, "band_gap_with_spin_orbit_eV": 0.0, "magnetic_order": "none"}, "notes_on_the_results": {"notes": ["The valence and conduction bands overlap, by at least 0.36 eV.", "When HSE06 is made self-consistent with spin–orbit coupling, any gap is still under 0.05 eV."]}, "run_times": {"this_property": ["HSE06 single point with band energies (8 atoms, 48 k-points, bands at 7 k-points): 79 s on 16 vCPUs (Intel Xeon).", "HSE06+SOC single point with band energies (8 atoms, 48 k-points, bands at 2 k-points): 7.8 min on 32 vCPUs (Intel Xeon).", "Together these used 4.5 vCPU-hours."]}}